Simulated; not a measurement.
{"material": "amorphous SiO₂/largely crystalline HfO₂ with an oxide layer of 50% V and 50% Y, at 3.6×10¹⁴ cations/cm²", "family": "thinner and thicker dipole layers between amorphous silica and largely crystalline hafnia", "design": {"dopant": "V", "codopant": "Y", "share": 50, "cations": 4}, "added_cations_1e14_per_cm2": {"V": 1.81, "Y": 1.81}, "method": "Learned potentials made this structure. NEP89 quenched the two films, and PET-MAD relaxed them, and then, with every mass set to 25 u, melted the middle of the stack at 5000 K, held it at 3200 K for 4.5 ps, cooled it to 1400 K in 9 ps and then to 100 K, and relaxed it. r²SCAN at 500 eV (PAW, Γ point, dipole correction) then relaxed it for up to 12 steps, towards 0.12 eV/Å. Atoms tagged 0 stayed where the potentials put them, and those tagged 2 moved as one body. The undoped stacks' and crystalline oxides' values were calculated beforehand in the DFT code, with the same PAW files. A threshold shift is the vacuum step of a blank, which is the same stack with a layer of HfO₂, less this stack's. The blank's layer has as many cations as this one. What HSE06 adds to the blank is taken from a blank with eight. No cell was tested for whether bonds still join the silica to the hafnia.", "check_against_measurements": "At this dose the method failed its check. With La, Al and Y, mean shifts from the blank were 0.165 V off, where predicting no shift gives 0.166, though the three came out in the measured order. From the stack with no layer, which wasn't the check's zero, they were 0.05 V off. The measured values were interpolated or scaled from other doses, and the other elements and quantities are unchecked at this one. No measured shift was compared for V. Measured with Y alone, in other stacks: −0.14 V for 0.1 nm of its oxide, and −0.22 V for 0.7 nm (Zheng et al., IEEE Transactions on Electron Devices, 2022).", "limits": "There is no silicon channel, gate metal or fixed charge, and the layer was put at the interface by hand. The potentials have no explicit long-range electrostatics. PET-MAD's energies favour large dipoles more than r²SCAN's do, so it probably exaggerates differences between layers. The slab's free faces can set its gap. The melt's height is fixed by an assumed volume for each oxide, which the added thickness mostly repeats.", "note": "This is one small glass. Its step scatters from glass to glass by 0.6 to 1.2 V, depending on the layer, so only the mean of many is a prediction. A state's shares are as the DFT code divides it among the atoms, and another division would give other shares.", "zero_of_the_shifts": "The blank only adds HfO₂ to HfO₂, which should shift nothing, yet its vacuum step lies 0.21 ± 0.05 V from that of the stack with no layer, for an unknown cause. So the zero of these shifts is unsure by about that much, and those from the blank were mostly more negative than the measured ones. This layer's mean shift is negative from the blank and positive from the stack with no layer, so the calculation doesn't show which way it moves a threshold.", "threshold_shift_of_all_cells_V": {"mean": -0.202, "standard_error": 0.075, "cells": 128, "mean_from_the_stack_with_no_layer": 0.011}, "r2SCAN": {"vacuum_step_hafnia_less_silica_eV": -0.648, "slab_gap_eV": 1.613, "highest_filled_state_shares": {"O": 0.95, "Si": 0.0, "Hf": 0.05, "V": 0.0, "Y": 0.0}, "lowest_empty_state_shares": {"O": 0.28, "Si": 0.02, "Hf": 0.01, "V": 0.69, "Y": 0.0}, "threshold_shift_V": -0.665, "largest_force_left_eV_per_angstrom": 0.118, "dopants": {"V": {"effective_coordination_number": 4.04, "oxygen_bond_angstrom": 1.739, "share_of_its_oxygens_on_Si": 0.56, "share_of_its_oxygens_on_Hf": 0.44}, "Y": {"effective_coordination_number": 4.61, "oxygen_bond_angstrom": 2.224, "share_of_its_oxygens_on_Si": 0.38, "share_of_its_oxygens_on_Hf": 0.62}}, "Si_O_Si_bridges": 43, "oxygens_on_one_Si": 10, "O_O_bonds": 0}, "structure_from_the_learned_potentials": {"cell_angstrom": [10.5, 10.5, 28.0], "elements": "O Si O Si O O O Si Si Si Si O O O O O O O Si O O O O O O O O Si Si O O O Si Si Si Si O O O O O Si O Si Si O O Si O O O Si Si Si O O Si O O O O O O O O O O Si Si O O Si O O O O Hf O Hf O Hf O O O O O O O Hf O O O O Hf O Hf Hf Hf Hf Hf O O O O O O O O Hf Hf O O O O O O O O Hf Hf O O Hf O Hf O O Hf O Hf O Hf O O Hf O Hf O Hf Hf O Hf O O V O O V O O Y O O O O Y", "tags": "111000110111011110001100110111010010110011110001111000000001000001000001122112111111121221121221221122221211112111222112122222222112112122121122111111111111", "positions_angstrom": [[8.225, 5.925, 11.948], [3.929, 1.019, 11.909], [6.67, 2.453, 9.894], [8.991, 2.382, 6.318], [5.299, 9.043, 7.218], [9.316, 6.219, 5.232], [2.077, 9.263, 15.39], [9.4, 1.618, 11.017], [4.609, 7.704, 7.8], [0.31, 4.442, 10.301], [6.663, 2.456, 11.521], [1.74, 10.104, 9.901], [9.418, 9.768, 7.58], [9.329, 2.324, 15.505], [7.105, 5.37, 9.72], [3.125, 7.14, 11.233], [4.169, 5.22, 9.647], [3.86, 3.095, 8.106], [1.38, 1.75, 6.677], [6.755, 5.609, 5.225], [3.095, 1.009, 13.239], [4.744, 7.752, 9.392], [10.026, 8.776, 5.231], [5.055, 3.831, 5.966], [6.436, 3.984, 11.964], [8.787, 0.912, 9.7], [8.08, 2.36, 7.672], [4.446, 6.583, 10.454], [9.589, 5.596, 12.763], [9.912, 6.892, 13.575], [10.437, 7.407, 7.43], [8.143, 1.947, 12.005], [5.292, 5.45, 5.898], [2.692, 6.386, 6.249], [2.63, 0.834, 9.352], [8.342, 5.941, 8.858], [5.607, 6.405, 11.546], [9.767, 5.383, 9.467], [0.071, 2.704, 6.591], [8.96, 0.892, 5.614], [1.777, 4.285, 9.595], [9.357, 0.723, 15.562], [10.214, 2.935, 10.564], [0.55, 9.662, 10.875], [9.948, 10.167, 6.082], [8.339, 5.241, 7.417], [8.464, 3.611, 5.399], [7.534, 1.516, 8.9], [10.344, 0.43, 11.577], [1.294, 8.928, 12.179], [5.45, 1.547, 12.055], [4.161, 2.634, 6.584], [5.199, 0.071, 7.732], [8.218, 5.172, 5.798], [0.951, 0.298, 6.079], [2.693, 2.35, 5.912], [10.4, 7.28, 5.799], [2.547, 5.174, 7.342], [3.906, 0.121, 8.711], [10.173, 8.676, 9.936], [8.208, 7.57, 8.699], [5.4, 6.366, 7.265], [3.919, 6.022, 5.215], [6.625, 0.3, 8.44], [1.715, 1.569, 8.241], [3.149, 1.704, 10.63], [4.995, 1.237, 6.606], [9.597, 8.398, 8.43], [3.162, 4.442, 8.67], [3.12, 7.67, 7.143], [1.366, 6.71, 5.398], [6.864, 5.399, 11.326], [2.549, 0.749, 17.046], [1.8, 9.727, 22.781], [1.801, 6.229, 22.785], [0.042, 8.162, 16.927], [3.832, 4.29, 18.698], [1.798, 2.726, 22.781], [3.381, 7.507, 15.401], [0.056, 6.208, 19.16], [6.786, 10.039, 17.348], [5.146, 6.223, 18.996], [8.001, 10.335, 15.728], [7.547, 4.174, 17.864], [5.513, 9.875, 19.134], [4.205, 4.479, 20.771], [10.372, 0.459, 16.892], [9.454, 4.485, 20.77], [2.95, 7.978, 22.356], [0.271, 9.728, 19.135], [8.28, 9.556, 18.581], [9.458, 7.977, 20.772], [2.386, 5.111, 17.651], [2.947, 0.977, 22.354], [6.725, 0.98, 20.968], [1.363, 4.814, 16.051], [0.364, 9.727, 21.252], [5.615, 6.229, 21.256], [4.438, 8.177, 18.704], [9.483, 7.907, 18.606], [9.451, 0.984, 20.769], [1.48, 4.479, 20.967], [9.491, 9.731, 22.72], [9.489, 2.731, 22.721], [4.982, 6.474, 15.629], [9.492, 6.229, 22.727], [7.721, 1.42, 17.933], [5.957, 8.173, 17.266], [1.634, 9.526, 17.491], [9.342, 4.645, 18.577], [6.729, 4.48, 20.965], [4.034, 9.889, 11.435], [9.937, 4.624, 16.607], [10.312, 0.106, 14.403], [4.201, 0.978, 20.771], [7.052, 6.228, 22.784], [4.242, 9.73, 22.729], [7.726, 5.563, 15.57], [6.31, 2.715, 17.213], [8.196, 0.979, 22.353], [3.008, 7.881, 17.342], [4.242, 6.226, 22.724], [8.201, 7.978, 22.355], [1.484, 7.978, 20.965], [2.947, 4.476, 22.355], [7.048, 2.731, 22.782], [6.732, 7.977, 20.967], [5.611, 2.73, 21.255], [7.05, 9.727, 22.782], [9.476, 0.906, 18.672], [1.8, 6.455, 14.976], [5.612, 9.728, 21.256], [10.176, 2.79, 19.022], [8.117, 6.565, 18.172], [0.362, 2.729, 21.252], [3.764, 8.333, 13.54], [8.199, 4.479, 22.355], [1.476, 0.978, 20.964], [3.866, 1.027, 18.623], [0.364, 6.23, 21.255], [5.353, 2.67, 19.1], [6.352, 6.016, 17.057], [4.207, 7.984, 20.774], [4.238, 2.728, 22.723], [3.06, 8.646, 12.098], [2.987, 9.694, 19.017], [9.229, 4.311, 13.742], [8.475, 4.036, 15.299], [0.317, 5.134, 11.777], [7.008, 3.141, 15.305], [0.171, 8.404, 14.736], [1.905, 3.249, 15.168], [5.062, 4.32, 17.088], [5.273, 0.935, 17.01], [2.795, 2.656, 18.923], [1.853, 1.144, 14.967]]}, "structure_after_r2SCAN": {"cell_angstrom": [10.5, 10.5, 28.0], "elements": "O Si O Si O O O Si Si Si Si O O O O O O O Si O O O O O O O O Si Si O O O Si Si Si Si O O O O O Si O Si Si O O Si O O O Si Si Si O O Si O O O O O O O O O O Si Si O O Si O O O O Hf O Hf O Hf O O O O O O O Hf O O O O Hf O Hf Hf Hf Hf Hf O O O O O O O O Hf Hf O O O O O O O O Hf Hf O O Hf O Hf O O Hf O Hf O Hf O O Hf O Hf O Hf Hf O Hf O O V O O V O O Y O O O O Y", "tags": "111000110111011110001100110111010010110011110001111000000001000001000001122112111111121221121221221122221211112111222112122222222112112122121122111111111111", "positions_angstrom": [[8.248, 5.998, 12.083], [3.924, 1.052, 11.964], [6.683, 2.464, 9.897], [8.991, 2.382, 6.318], [5.299, 9.043, 7.218], [9.316, 6.219, 5.232], [2.294, 9.384, 15.625], [9.421, 1.645, 11.034], [4.609, 7.704, 7.8], [0.315, 4.489, 10.344], [6.678, 2.481, 11.526], [1.732, 10.106, 9.889], [9.418, 9.768, 7.58], [9.631, 2.48, 15.598], [7.158, 5.384, 9.787], [3.143, 7.118, 11.236], [4.187, 5.218, 9.634], [3.86, 3.095, 8.106], [1.38, 1.75, 6.677], [6.755, 5.609, 5.225], [3.132, 1.15, 13.312], [4.761, 7.741, 9.39], [10.026, 8.776, 5.231], [5.055, 3.831, 5.966], [6.484, 4.008, 11.989], [8.813, 0.953, 9.702], [8.08, 2.36, 7.672], [4.469, 6.572, 10.461], [9.671, 5.76, 12.863], [10.081, 7.093, 13.596], [10.437, 7.407, 7.43], [8.152, 1.958, 12.01], [5.292, 5.45, 5.898], [2.692, 6.386, 6.249], [2.63, 0.832, 9.362], [8.342, 5.941, 8.858], [5.631, 6.421, 11.557], [9.775, 5.4, 9.469], [0.071, 2.704, 6.591], [8.96, 0.892, 5.614], [1.78, 4.315, 9.615], [9.64, 0.885, 15.818], [10.232, 2.976, 10.617], [0.551, 9.672, 10.878], [9.948, 10.167, 6.082], [8.339, 5.241, 7.417], [8.464, 3.611, 5.399], [7.539, 1.518, 8.908], [10.355, 0.443, 11.59], [1.308, 8.933, 12.165], [5.458, 1.571, 12.046], [4.161, 2.634, 6.584], [5.199, 0.071, 7.732], [8.218, 5.172, 5.798], [0.951, 0.298, 6.079], [2.693, 2.35, 5.912], [10.4, 7.28, 5.799], [2.547, 5.174, 7.342], [3.906, 0.121, 8.711], [10.17, 8.686, 9.935], [8.208, 7.57, 8.699], [5.4, 6.366, 7.265], [3.919, 6.022, 5.215], [6.625, 0.3, 8.44], [1.715, 1.569, 8.241], [3.147, 1.686, 10.65], [4.995, 1.237, 6.606], [9.597, 8.398, 8.43], [3.162, 4.442, 8.67], [3.12, 7.67, 7.143], [1.366, 6.71, 5.398], [6.923, 5.443, 11.398], [2.878, 0.877, 17.271], [2.04, 9.975, 23.098], [2.041, 6.477, 23.102], [0.263, 8.398, 17.22], [4.105, 4.527, 19.002], [2.039, 2.975, 23.099], [3.544, 7.656, 15.675], [0.305, 6.448, 19.47], [7.072, 10.28, 17.688], [5.392, 6.463, 19.3], [8.284, 10.517, 16.064], [7.773, 4.434, 18.314], [5.76, 10.12, 19.449], [4.445, 4.727, 21.089], [10.662, 0.729, 17.163], [9.695, 4.733, 21.088], [3.191, 8.226, 22.674], [0.554, 9.965, 19.428], [8.556, 9.817, 18.932], [9.699, 8.225, 21.089], [2.646, 5.33, 17.953], [3.188, 1.226, 22.671], [6.966, 1.228, 21.285], [1.622, 4.886, 16.387], [0.605, 9.975, 21.569], [5.856, 6.477, 21.573], [4.695, 8.412, 19.005], [9.734, 8.144, 18.924], [9.692, 1.232, 21.086], [1.72, 4.727, 21.284], [9.732, 9.979, 23.037], [9.73, 2.98, 23.038], [5.24, 6.773, 15.903], [9.733, 6.477, 23.044], [8.046, 1.677, 18.218], [6.242, 8.414, 17.603], [1.902, 9.718, 17.772], [9.604, 4.874, 18.906], [6.97, 4.728, 21.283], [3.996, 9.896, 11.576], [10.18, 4.716, 16.91], [10.566, 0.171, 14.685], [4.442, 1.227, 21.088], [7.292, 6.477, 23.102], [4.482, 9.978, 23.046], [8.023, 5.736, 15.907], [6.595, 2.97, 17.59], [8.437, 1.228, 22.67], [3.276, 8.098, 17.622], [4.482, 6.474, 23.042], [8.442, 8.226, 22.673], [1.725, 8.226, 21.283], [3.188, 4.725, 22.673], [7.289, 2.979, 23.1], [6.972, 8.226, 21.284], [5.852, 2.978, 21.572], [7.291, 9.976, 23.099], [9.781, 1.139, 18.977], [1.95, 6.565, 15.334], [5.853, 9.976, 21.574], [10.462, 3.031, 19.352], [8.384, 6.826, 18.436], [0.602, 2.977, 21.57], [3.632, 8.244, 13.633], [8.44, 4.728, 22.672], [1.716, 1.226, 21.282], [4.131, 1.236, 18.912], [0.604, 6.478, 21.573], [5.605, 2.91, 19.423], [6.612, 6.274, 17.358], [4.447, 8.232, 21.092], [4.479, 2.976, 23.041], [3.041, 8.594, 12.154], [3.234, 9.91, 19.318], [9.389, 4.536, 13.938], [8.75, 4.208, 15.548], [0.314, 5.217, 11.806], [7.296, 3.333, 15.657], [0.346, 8.458, 15.021], [2.231, 3.349, 15.508], [5.34, 4.575, 17.388], [5.58, 1.183, 17.346], [3.07, 2.873, 19.148], [2.102, 1.259, 15.199]]}, "run_times": ["melt and quench of 2 cells with the learned potential PET-MAD, 64 runs (156 atoms): 1,928 to 7,287 s each on 4 vCPUs (AMD EPYC, Intel Xeon).", "r²SCAN relaxation, 128 runs (156 atoms): 80 to 894 s each on 16 vCPUs (AMD EPYC, Intel Xeon).", "HSE06 single point, 4 runs (156 atoms): 507 to 569 s each on 16 vCPUs (AMD EPYC)."]}